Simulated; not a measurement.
{"formula": "SrAg2SnSe4", "space_group": "I222", "property": "band gap under pressure", "method": {"name": "r²SCAN+rVV10, from cells of slightly less and more volume with the shape and atoms relaxed, at 0 K", "program": "dft", "known_error": "In our tests of r²SCAN on nine mostly stiff crystals without moments, the gap's dE/d ln V was on average 1.0 eV from the measured one and its dE/dP 7 meV per GPa, though a soft crystal's error per GPa can be many times that."}, "notes": ["The slopes leave out spin–orbit coupling, which can change them.", "The remaining notes are on the crystal's structure and ground state.", "r²SCAN+rVV10 puts Cu's and Ag's filled d levels too high, so such a compound's gap is typically 0.6 to 1.1 eV too narrow, and can close."], "caution": "Some of these results are doubtful; see the notes after them.", "structure": {"cell": {"a": 7.175, "b": 7.374, "c": 8.004}, "sites": [["Ag", "4i", 0, 0, 0.316], ["Sr", "2b", 0.5, 0, 0], ["Sn", "2d", 0, 0.5, 0], ["Se", "8k", 0.2046, 0.2999, 0.1806]], "relaxed_in": "r²SCAN+rVV10", "starting_structure": "a calculated one, made by putting other elements into a structure from the Materials Project or the Crystallography Open Database and relaxing it with the learned potential PET-OMat"}, "values": {"gap_slope_with_pressure_meV_per_GPa": -57.9, "gap_slope_with_log_volume_eV": 2.19, "least_direct_gap_slope_with_log_volume_eV": null, "hydrostatic_bulk_modulus_GPa": 37.8}, "ground_state": {"method": "r²SCAN+rVV10", "program": "dft", "energy_above_hull_meV_per_atom": 10, "band_gap_eV": 0.16, "band_gap_with_spin_orbit_eV": 0.16, "magnetic_order": "none"}, "notes_on_the_results": {"notes": ["With 1% less and more volume (steps of 0.01 in ln V), and the shape and atoms relaxed, the pressure changes by +0.39 and −0.37 GPa, which is a bulk modulus of 37.8 GPa. Each 1% of volume changes a by 0.05%, b by 0.49% and c by 0.46%.", "The r²SCAN+rVV10 gap changes by −22 meV when squeezed and by +22 meV when stretched, so dE/d ln V is 2.19 eV and dE/dP is −57.9 meV per GPa.", "The least direct gap changes by −17 meV when squeezed and by +21 meV when stretched. Those make no single slope. The squeezed side alone gives a dE/d ln V of 1.71 eV and the stretched side 2.13, and neither counts as a result."]}, "run_times": {"this_property": ["r²SCAN+rVV10 relaxation in a fixed cell, 8 runs (8 atoms, 192 k-points): from 10 s (1 step) to 24 s (3 steps) on 16 vCPUs (AMD EPYC), summing to 2.1 min.", "r²SCAN+rVV10 single point with band energies, 3 runs (8 atoms, 108 k-points): from 11 s (bands at 102 k-points) to 13 s (bands at 95 k-points) on 16 vCPUs (AMD EPYC), summing to 37 s.", "Together these used 44 vCPU-minutes."]}}